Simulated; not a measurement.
{"series": "Core levels after adsorption of MoCl5 on the bare (100) faces of cubic nitrides and carbides", "what_changes": "the compound", "about": "These values are gathered from the members' own records, and the series may have further members that aren't given here. A pair of members is compared in the methods that have both. The methods disagree on it if two put it in opposite orders, each by more than any stated margin, and it's otherwise too close to tell if one is within that margin. Signs are counted likewise. A percentage is null where the mean size is within the margin. Agreement between methods doesn't show that they're right.", "quantities": [{"quantity": "Mo 3d5/2 binding energy from the Fermi level, in eV", "methods_and_checks": ["Plane-wave PAW DFT in VASP 6.6.1, as the difference of total energies with and without a core hole, corrected on a surface for the hole's periodic images. Each functional takes the same structure, which r²SCAN+rVV10 in our DFT code relaxed, mostly from a learned potential's proposal. Each element's binding energies are tied to one measured line, so the functionals' agreement on their size shows little, and it's their changes between members that test them. The runs have a frozen core, and on our test molecules r²SCAN's 2p shifts of Al, Si, P and S were on average 6 to 7% larger than all-electron PySCF's, by up to 0.6 eV, and some metals' were off by as large a share or more. A small shift whose initial- and final-state parts nearly cancel can be off by a larger one. A member with unlike atoms of an element gives the sort that its note names. Unless the quantity names an element, that atom can be of another element from one member to the next, as the one that binds comes first. Outside metals each face has its own zero, its vacuum level, so a change of binding energy between faces includes that of their potentials, and spectra wouldn't show it as it stands. Members can differ in their site and coverage, and their own records have the known errors."], "members": [{"member": "bare TiN(100)", "note": "3d5/2 of Mo in MoCl5, bonded to 5 Cl, and to N of the surface; its own record has a doubt; its sort is unchecked against measurements", "r²SCAN": 228.66, "RPBE": 228.47, "PBEsol": 228.48}, {"member": "bare cubic TaN(100), distorted", "note": "3d5/2 of Mo in MoCl5, bonded to 5 Cl, and to N and 2 Ta of the surface; its own record has a doubt; its sort is unchecked against measurements. Here the slab is probably too thin or too distorted, so Ta's lines may be off by 0.8 eV, which can be most of a shift, and others are less sure.", "r²SCAN": 228.35, "RPBE": 228.29, "PBEsol": 228.32}], "agreement": {"margin": 0.1, "all methods": {"on_each_member's_sign": {"agree": 2, "disagree": 0}, "on_each_pair's_order": {"agree": 1, "disagree": 0}}, "RPBE against r²SCAN": {"on_each_member's_sign": {"agree": 2, "disagree": 0}, "on_each_pair's_order": {"agree": 1, "disagree": 0}, "mean_difference": -0.125, "mean_absolute_difference_as_percent_of_the_mean_size": 0.1, "mean_absolute_difference_in_changes_between_members_as_percent_of_their_mean_size": 41.9}, "PBEsol against r²SCAN": {"on_each_member's_sign": {"agree": 2, "disagree": 0}, "on_each_pair's_order": {"agree": 1, "disagree": 0}, "mean_difference": -0.105, "mean_absolute_difference_as_percent_of_the_mean_size": 0.0, "mean_absolute_difference_in_changes_between_members_as_percent_of_their_mean_size": 48.4}}}, {"quantity": "Cl 2p3/2 binding energy from the Fermi level, in eV", "methods_and_checks": ["Plane-wave PAW DFT in VASP 6.6.1, as the difference of total energies with and without a core hole, corrected on a surface for the hole's periodic images. Each functional takes the same structure, which r²SCAN+rVV10 in our DFT code relaxed, mostly from a learned potential's proposal. Each element's binding energies are tied to one measured line, so the functionals' agreement on their size shows little, and it's their changes between members that test them. The runs have a frozen core, and on our test molecules r²SCAN's 2p shifts of Al, Si, P and S were on average 6 to 7% larger than all-electron PySCF's, by up to 0.6 eV, and some metals' were off by as large a share or more. A small shift whose initial- and final-state parts nearly cancel can be off by a larger one. A member with unlike atoms of an element gives the sort that its note names. Unless the quantity names an element, that atom can be of another element from one member to the next, as the one that binds comes first. Outside metals each face has its own zero, its vacuum level, so a change of binding energy between faces includes that of their potentials, and spectra wouldn't show it as it stands. Members can differ in their site and coverage, and their own records have the known errors."], "members": [{"member": "bare TiN(100)", "note": "2p3/2 of Cl in MoCl5, bonded to Mo, and to Ti of the surface; its sort is unchecked against measurements", "r²SCAN": 198.85, "RPBE": 198.83, "PBEsol": 198.83}, {"member": "bare cubic TaN(100), distorted", "note": "2p3/2 of Cl in MoCl5, bonded to Mo, and to Ta of the surface; the mean of 2 at 199.04 and 2 at 199.27 in r²SCAN; its own record has a doubt; its sort is unchecked against measurements. Here the slab is probably too thin or too distorted, so Ta's lines may be off by 0.8 eV, which can be most of a shift, and others are less sure.", "r²SCAN": 199.15, "RPBE": 199.16, "PBEsol": 199.18}], "agreement": {"margin": 0.1, "all methods": {"on_each_member's_sign": {"agree": 2, "disagree": 0}, "on_each_pair's_order": {"agree": 1, "disagree": 0}}, "RPBE against r²SCAN": {"on_each_member's_sign": {"agree": 2, "disagree": 0}, "on_each_pair's_order": {"agree": 1, "disagree": 0}, "mean_difference": -0.005, "mean_absolute_difference_as_percent_of_the_mean_size": 0.0, "mean_absolute_difference_in_changes_between_members_as_percent_of_their_mean_size": 10.0}, "PBEsol against r²SCAN": {"on_each_member's_sign": {"agree": 2, "disagree": 0}, "on_each_pair's_order": {"agree": 1, "disagree": 0}, "mean_difference": 0.005, "mean_absolute_difference_as_percent_of_the_mean_size": 0.0, "mean_absolute_difference_in_changes_between_members_as_percent_of_their_mean_size": 16.7}}}]}